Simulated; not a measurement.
{"formula": "CsPbCl3", "space_group": "Pm-3m", "property": "relaxed structure and ground state", "method": {"name": "r²SCAN-L", "program": "VASP 6.6.1", "in_general": "The crystal is relaxed with density functional theory in VASP, a plane-wave PAW code, using r²SCAN-L, a meta-GGA functional that takes the density's Laplacian in place of the orbitals' kinetic energy, with spin. DFT starts from a learned potential's guess (PET-MAD or PET-OMat) where that lies near the starting structure, and from the starting structure too where the guess goes far. A few collinear magnetic orders are tried wherever a moment survives, and the relaxation keeps the starting symmetry unless such an order lowers it. All this is at 0 K, for perfectly ordered crystals, without zero-point energy, spin–orbit coupling, a Hubbard U or long-range dispersion forces. VASP gives the energies, forces and stresses, and our own optimiser moves the atoms and the cell, with the stress corrected for the finite cutoff. With moments it converges badly in VASP at these settings. In our tests on 16 small magnets a tenth of its runs failed, and only four crystals had a result after four or more hours on 16 CPUs. Four elements that it doesn't take here converged in it to energies that seem too low by over 0.1 eV per atom, and a compound could do the same.", "caveats": ["Spin–orbit coupling, which is left out, may narrow this gap. In our tests on 186 insulators with lead, pooled over methods from PBE and r²SCAN to hybrids and G₀W₀, it took 0.3 eV off the gap in the median, and up to 1.4.", "In our tests this functional took one or more elements, which it isn't run on, to energies that seem too low by over 0.1 eV per atom. A compound could do the same."]}, "structure": {"cell": {"a": 5.665}, "sites": [["Cs", "1a", 0, 0, 0], ["Pb", "1b", 0.5, 0.5, 0.5], ["Cl", "3c", 0, 0.5, 0.5]], "relaxed_in": "r²SCAN-L", "starting_structure": "a calculated one from the Materials Project", "before_relaxation": {"space_group": "Pm-3m", "cell": {"a": 5.68}, "sites": [["Cs", "1a", 0, 0, 0], ["Pb", "1b", 0.5, 0.5, 0.5], ["Cl", "3c", 0, 0.5, 0.5]]}}, "values": {"volume_Å3_per_atom": 36.35, "density_g_per_cm3": 4.08, "formation_energy_eV_per_atom": -1.722, "band_gap_eV": 2.44, "least_direct_gap_eV": 2.44, "magnetic_order": "none"}, "notes_on_the_results": {"notes": ["Relaxed CsPbCl₃: space group Pm-3m, 5 atoms in the primitive cell, 36.35 Å³ per atom, 4.08 g/cm³", "Neighbours: Cs has 12 Cl at 4.01 Å [CsCl₁₂ cuboctahedron]. Pb has 6 Cl at 2.83 Å [PbCl₆ octahedron]. Cl has 2 Pb at 2.83 Å (180° apart) and 4 Cs at 4.01 Å.", "Formation energy: −1.722 eV per atom, from bcc Cs (space group Im-3m), fcc Pb (space group Fm-3m) and Cl₂ molecules.", "Magnetism: no moments survive from a start with parallel spins.", "Band gap (r²SCAN-L): 2.44 eV, direct, at R. Spin–orbit coupling, which is left out, may narrow this gap. In our tests on 186 insulators with lead, pooled over methods from PBE and r²SCAN to hybrids and G₀W₀, it took 0.3 eV off the gap in the median, and up to 1.4."]}, "run_times": {"this_calculation": ["VASP, r²SCAN-L single point (5 atoms, 32 k-points, spin-polarised, light settings): 79 s on 4 vCPUs (AMD EPYC).", "The learned potential PET-OMat, finite-difference Hessian to precondition DFT's relaxation, 2 runs (5 atoms): 8 to 10 s each on 4 vCPUs (AMD EPYC).", "VASP, r²SCAN-L relaxation, 2 runs (5 atoms, 3 steps): 3.1 min (32 k-points) and 3.8 min (108 k-points) on 4 vCPUs (AMD EPYC).", "VASP, r²SCAN-L single point with band energies (5 atoms, 54 k-points, bands at 31 k-points): 3.3 min on 4 vCPUs (AMD EPYC).", "Together these used 47 vCPU-minutes."]}}